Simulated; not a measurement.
{"title": "A matched pair for the selective deposition of Ru: Ru(acac)₂(CO)₂, with SiMe₂(NMe₂)₂ as the inhibitor, on TiN(100) and on SiO₂", "precursor": "Ru(acac)₂(CO)₂ [bis(acetylacetonato)dicarbonylruthenium]", "inhibitor": "SiMe₂(NMe₂)₂ [bis(dimethylamino)dimethylsilane]", "co-reactant": "H₂ [hydrogen]", "series": ["Selective deposition: each precursor, after SiMe₂(NMe₂)₂ [bis(dimethylamino)dimethylsilane], on two surfaces. The first is bare TiN(100), and the second is amorphous SiO₂ with 4.1 OH per nm²", "Selective deposition: Ru(acac)₂(CO)₂ [bis(acetylacetonato)dicarbonylruthenium], after each inhibitor, on two surfaces. The first is bare TiN(100), and the second is amorphous SiO₂ with 4.1 OH per nm²"], "method": "Plane-wave PAW DFT, on periodic slabs. Learned potentials quenched any glass and proposed the poses and paths, and r²SCAN+rVV10 refined the lowest, so it gives the structures, bond lengths and charges. The other functionals' energies are single points on those structures, with hybrids only where the slab has a gap. A lower pose or path may exist, and only a few sorts of first reaction were searched. On a layer those were up to three sorts at what is left of the surface, and one attack on the inhibitor.", "known_errors": "Such calculations failed our test of whether they predict a measured selectivity. A kinetic rule, which we fixed beforehand, turned their energies into a call of growth on one surface, on the other, or with no selectivity. It was right for 22 of 50 published cases (44%), where always saying “no selectivity” is right for 25. Of the 25 selective cases it got 6 and had 3 backwards, and it called 9 of the other 25 selective. Where all the functionals agreed it was right for 19 of 38. On 24 further cases it got 11, as does that same guess. This tests the slabs, the energies and that rule together, and says nothing of any one energy's accuracy. The simpler comparisons of rates that are given here weren't tested themselves, and neither they nor the methods' agreement should be read as a forecast of whether or where a film grows. Each surface is one small, ideal patch, which is taken to stay as it is. A rate is that of the most reactive site that was found, however scarce, so a face with few such sites can seem as reactive as one with many. Steps, grain boundaries, dirt, later reactions, the precursor's decomposition in the gas and the growth of nuclei are left out, so a ratio of first steps' rates isn't a film's selectivity. This method's transition states missed our check against measurements: r²SCAN+rVV10 put 18 of 19, mostly of small molecules on silicon and metals, lower against the gas than experiments do, and was off by 0.38 eV on average (76% of their mean size, or 3.7 decades in a rate at 250 °C), and rev-vdW-DF2 by 0.30 eV (59%). A second check judged r²SCAN+rVV10's mean errors by pass marks that we fixed beforehand. Its measurements are mostly of small molecules, and its desorptions mostly of weakly bound ones, near 200 K. The 55 free-energy barriers to desorption from metals were 22% off, mostly too high, which passes, but is no better than guessing one value for all (rev-vdW-DF2 was 30% off, mostly too low, and misses). Without Au and Ag r²SCAN+rVV10's error is 32%, which would miss. The 31 on bare oxides and graphite were 18% off, which passes (rev-vdW-DF2 was 29% off, and misses). The 20 prefactors of desorption were 1.5 decades off, mostly too high, which only just passes, but is no better than guessing one value for all. The 16 free-energy barriers to a first reaction on metals were 26% off, mostly too low, which misses (rev-vdW-DF2 was 26% off, mostly too low, and misses). The 14 free-energy barriers to a layer's decomposition on metals were 51% off, mostly too high, which misses, and is no better than guessing one value for all (rev-vdW-DF2 was 50% off, and misses). The worst was four times too high, in a perfect layer that left its fragments no free site, and 3 more layers gave no value. The 10 chances that a precursor reacts at a collision were 4.2 decades off, too high in 8, which misses, and is no better than guessing one value for all (rev-vdW-DF2 was 4.0 decades off, too high in 8, and misses). About half of those references are our estimates from the dose that saturates a face, whereas the calculation is for its best site. The 12 chances that H₂ or CH₄ reacts at a collision with a metal were 1.6 decades off, too high in 12, which passes (rev-vdW-DF2 was 1.0 decades off, too high in 10, and passes). The 43 full layers' densities were 27% off, which misses. On metals the outcome was right for 42 of 43 molecules that react on heating, and 18 of 27 that leave whole, which misses. Another 5 of its slowest cases hadn't ended. No rate was checked for a precursor of Mo, Ru or Hf, on a native oxide, or for any precursor on a layer. The SiO₂ slab isn't in its lowest form. The values here count from the slab as it was prepared, unless they say otherwise.", "definitions": "Energies are electronic ones, in eV, with no zero-point term. A binding energy, a top and a reaction energy count from the surface and the molecule apart, and are negative where they lie lower. A reaction's top is its highest saddle, or what stands in for one, and its products may lie higher still. Its barrier is that top above the whole molecule's bound state, as it's given. No barrier was searched between that state and the gas or a path's start, so the desorption barrier is taken as the binding's size. A reaction's values are those of the site where its path was followed, and its product may lie lower at another. A table of the fastest reaction's rates takes each method's own fastest at each temperature. But on a layer each reaction's way in from the gas was followed too, and gives the top where it's the harder step. A layer's loss counts from the intact layer, with any co-reactant apart. It's that of one of the better-held molecules, so a weaker one may go sooner, and the last ones later. A method that has no value for it is given r²SCAN+rVV10's in the fates. Those and the uptakes are a freshly dosed layer's, before any co-reactant. A star marks what is bound to the surface, and ·H a molecule or ligand that has taken up a hydrogen.", "rates": {"about": "Rates are by transition-state theory, from each named method's energies on r²SCAN+rVV10's structures, with a value for each temperature. The spread is the range of the methods' logarithms. rev-vdW-DF2 and optB88-vdW are close kin, so their agreement shows little. Gases are ideal, with their translation, rigid rotation, symmetry number and spin. Calculated vibrations are r²SCAN+rVV10's harmonic ones, of the whole molecule and of the surface's light atoms that it engages. A small imaginary one counts as real, and any under 50 cm⁻¹ is raised to that. Estimated vibrations come from a rule of ours, which turns a gas's rigid motions into soft vibrations and is fitted to calculated ones, so their prefactors are only typical ones. On 919 calculated states, most of them outside that fit, it misses the free energy's thermal part by 12% on average (about 13-fold in a rate at 280 °C), and by far more with bulky ligands, so it's shifted to match a like calculated state where there is one. For a bulky precursor that is bonded or reacting on an insulator's layer, that shift instead comes from fits of ours to how tightly its structure is held, made on about 4,000 calculated states. With each face left out in turn, they miss those states' thermal part by 5% on average (about threefold in a rate at 250 °C). They're less sure in the most crowded states, and at a top that is no saddle. On a conductor's layer the same fits are used, and are less sure, since they were made on insulators. They're corrected there by half of their mean miss on the clean face, for that precursor or else for others. Every site is taken to cover 0.2 nm², to match the calculated one, to ignore its neighbours and to trap each molecule that strikes it while it's empty. Desorption follows from that by detailed balance. “At once” marks a constant over kT/h, about 10¹³ s⁻¹, where this theory fails and no spread is given. A reaction's rate is how fast an unreacted site is converted for good, if that were its only reaction. A product can fall back until its by-product leaves, or until a further step uses it up, which is assumed to take a second. Only the time that a site spends unreacted is counted, so a rate can exceed that step's. A layer's group that leaves as a molecule counts as lost only once it's in the gas. An H atom that splits off an arriving molecule on a metal is assumed not to return. The rate includes the wait for a molecule, so it can't exceed the collisions, and methods that all reach that limit may still differ on the barrier. Tunnelling, other conformers and a weakly bound molecule's free gliding are left out, so the spread isn't the whole error. These are single steps on an ideal face, and not rates of growth.", "celsius": [150, 250, 350], "pressures_Pa": {"precursor": 10, "inhibitor": 100, "co-reactant": 100}}, "surfaces": {"TiN(100)": {"is": "bare TiN(100)", "work_function_eV": {"r²SCAN+rVV10": 2.78}}, "SiO₂": {"is": "amorphous SiO₂ with 4.1 OH per nm²", "note": "This is one patch of 1.5 nm² of one glass, whose sites differ from each other and from other patches'. It has strained small rings, and hollows about 5 Å deep.", "slab's_band_edges_from_the_vacuum_eV": {"r²SCAN+rVV10": {"highest_filled": -8.15, "lowest_empty": -1.93}, "HSE06-D3(BJ)": {"highest_filled": -9.09, "lowest_empty": -1.75}}}}, "precursor_on_the_clean_surfaces": {"SiO₂": {"doubts": ["Some of these results are doubtful; see the notes after them."], "whole_molecule": {"held_by": "2 hydrogen bonds between its O and the face's H", "shortest_distances_Å": {"its O to the face's H": 1.76}, "bader_charge_of_the_bound_molecule_e": 0.08, "binding_energy_eV": {"r²SCAN+rVV10": -1.33, "rev-vdW-DF2": -1.21, "optB88-vdW": -1.55, "HSE06-D3(BJ)": -1.38, "ωB97M-V": -1.39, "spread": "0.34 eV (26%)"}, "vibrations": "calculated", "desorption": {"log10_prefactor_per_second_at_250_C": 20.5, "log10_rate_constant_per_second": {"r²SCAN+rVV10": [5.7, 8.6, 10.5], "rev-vdW-DF2": [7.1, 9.7, 11.4], "optB88-vdW": [3.1, 6.4, 8.7], "HSE06-D3(BJ)": [5.1, 8.1, 10.0], "ωB97M-V": [5.0, 8.0, 10.0], "spread": [4.0, 3.3, 2.7]}}}, "fastest_reaction_by_r²SCAN+rVV10_at_250_C": {"equation": "O–H* + Ru(acac)₂(CO)₂ → O–Ru(acac)(CO)₂* + Hacac", "doubts": ["Its top is the highest structure on the lowest way through all that DFT's search calculated, and may be no true saddle.", "Its rate, and any one energy for its whole equation, let the by-product leave as the product takes its settled form, which has more bonds to the face. No barrier to that was searched for, so the rate is an upper limit.", "Some of these results are doubtful; see the notes after them."], "sort": "exchange of its acac with the face's O–H", "lengths_at_its_top_Å": {"O–H, parting": 1.04, "H–O, forming": 1.41, "Ru–O, forming": 2.68}, "reaction_energy_with_the_by_product_in_the_gas_eV": {"r²SCAN+rVV10": 0.19, "rev-vdW-DF2": 0.26, "optB88-vdW": 0.15, "HSE06-D3(BJ)": 0.15, "ωB97M-V": 0.14, "spread": "0.12 eV (63%)"}, "vibrations": "calculated", "log10_prefactor_per_second_at_250_C": 12.5, "notes_on_the_results": {"doubts": ["An approximate top stands in for its transition state, so its rate is rough.", "On its path the molecule comes near its periodic image, so the values include that contact."]}}, "other_reactions": [{"equation": "Ru(acac)₂(CO)₂ → Ru(acac)₂(CO)* + CO", "r²SCAN+rVV10": {"reaction_energy_with_the_by_product_in_the_gas_eV": 0.46}}], "notes_on_the_results": {"doubts": ["D3's coefficients for Ru switch near these structures, by a step of about 0.09 eV for each such atom, so HSE06-D3(BJ)'s values are less sure."]}}}, "inhibitor_on_the_clean_surfaces": {"TiN(100)": {"whole_molecule": {"held_by": "2 bonds between its N and the face's Ti", "shortest_distances_Å": {"its N to the face's Ti": 2.5}, "its_most_stretched_bond": "Si–N, by 4%", "bader_charge_of_the_bound_molecule_e": -0.07, "binding_energy_eV": {"r²SCAN+rVV10": -1.43, "rev-vdW-DF2": -1.17, "optB88-vdW": -1.4, "spread": "0.26 eV (18%)"}, "vibrations": "calculated", "desorption": {"log10_prefactor_per_second_at_250_C": 20.5, "log10_rate_constant_per_second": {"r²SCAN+rVV10": [4.8, 7.8, 9.8], "rev-vdW-DF2": [7.9, 10.3, 11.9], "optB88-vdW": [5.2, 8.2, 10.1], "spread": [3.1, 2.5, 2.1]}}}, "fastest_reaction_by_r²SCAN+rVV10_at_250_C": {"equation": "SiMe₂(NMe₂)₂ → SiMe₂(NMe₂)* + NMe₂*", "doubts": ["Some of these results are doubtful; see the notes after them."], "sort": "scission of its Si–NMe₂ bond", "lengths_at_its_top_Å": {"Si–N, parting": 2.28}, "bader_charge_of_the_gas's_atoms_at_its_end_e": 0.17, "reaction_energy_eV": {"r²SCAN+rVV10": -1.52, "rev-vdW-DF2": -1.19}, "vibrations": "calculated", "log10_prefactor_per_second_at_250_C": 11.1, "notes_on_the_results": {"doubts": ["Its reaction energy is that of a lower form of the product, to which no way was calculated."]}}, "other_reactions": [{"equation": "SiMe₂(NMe₂)₂ → C₆H₁₇N₂Si* + H*, by C–H scission, with the H going to the face's N", "r²SCAN+rVV10": {"reaction_energy_eV": -0.26}, "notes_on_the_results": {"doubts": ["At 250 °C its product mostly falls back."]}}, {"equation": "SiMe₂(NMe₂)₂ → C₆H₁₇N₂Si* + H*, by C–H scission, on the face's metal atoms", "r²SCAN+rVV10": {"reaction_energy_eV": -1.25}}]}, "SiO₂": {"whole_molecule": {"held_by": "2 hydrogen bonds between its N and the face's H", "shortest_distances_Å": {"its N to the face's H": 1.6}, "bader_charge_of_the_bound_molecule_e": 0.17, "binding_energy_eV": {"r²SCAN+rVV10": -1.3, "rev-vdW-DF2": -1.23, "optB88-vdW": -1.45, "ωB97M-V": -1.21}, "vibrations": "calculated", "desorption": {"log10_prefactor_per_second_at_250_C": 20.2, "log10_rate_constant_per_second": {"r²SCAN+rVV10": [5.7, 8.5, 10.3], "rev-vdW-DF2": [6.5, 9.1, 10.9], "optB88-vdW": [3.9, 7.0, 9.1], "HSE06-D3(BJ)": [5.9, 8.6, 10.4], "ωB97M-V": [6.7, 9.3, 11.0], "spread": [2.8, 2.3, 1.9]}}}, "fastest_reaction_by_r²SCAN+rVV10_at_250_C": {"equation": "O–H* + SiMe₂(NMe₂)₂ → O–SiMe₂(NMe₂)* + HNMe₂", "sort": "exchange of its NMe₂ with the face's O–H", "lengths_at_its_top_Å": {"O–H, parting": 1.95, "H–N, forming": 1.02, "Si–O, forming": 2.2}, "desorption_barrier_of_the_by_product_eV": {"r²SCAN+rVV10": 0.41, "rev-vdW-DF2": 0.37, "optB88-vdW": 0.54, "HSE06-D3(BJ)": 0.41, "ωB97M-V": 0.45, "spread": "0.17 eV (41%)"}, "vibrations": "calculated", "log10_prefactor_per_second_at_250_C": 11.3}}}, "inhibitor_layers": {"TiN(100)": {"form": "a layer of SiC₄H₁₂N and C₂H₆N from SiMe₂(NMe₂)₂, held by Si–N and N–Ti bonds (SiMe₂(NMe₂)₂ → SiC₄H₁₂N* + C₂H₆N*)", "molecules_in_the_cell": 2, "molecules_per_nm2": 1.1, "height_Å": 4.0, "bonds_to_the_face_of_its_largest_fragment": {"Si–N": {"for_each_molecule": 1.0, "mean_Å": 1.73}, "N–Ti": {"for_each_molecule": 1.0, "mean_Å": 2.36}}, "share_of_the_face_hidden_from_above": 0.72, "widest_opening_from_above_Å": 2.9, "widest_opening_with_one_missing_Å": 9.0, "energy_of_adding_the_first_eV": {"r²SCAN+rVV10": -1.53, "rev-vdW-DF2": -1.19, "optB88-vdW": -1.41, "spread": "0.34 eV (22%)"}, "loss_by_heat": {"equation": "C₄H₁₂NSi* → CH₃* + C₃H₉NSi*", "doubts": ["Only the scission of one of each molecule's Si–C bonds was searched. Its other bonds may part far sooner.", "Some of these results are doubtful; see the notes after them."], "reaction_energy_eV": {"r²SCAN+rVV10": 1.44, "rev-vdW-DF2": 1.49, "optB88-vdW": 1.44, "spread": "0.05 eV (3%)"}, "vibrations": "calculated and estimated", "log10_rate_of_crossing_its_top_per_molecule_per_second": {"r²SCAN+rVV10": [-7.1, -3.3, -0.7], "rev-vdW-DF2": [-7.4, -3.5, -0.9], "optB88-vdW": [-7.6, -3.6, -1.0], "spread": [0.5, 0.3, 0.3]}, "notes_on_the_results": {"doubts": ["By r²SCAN+rVV10 at 250 °C its product mostly falls back, so its rate of crossing is an upper limit on its decomposing by this path.", "In C₄H₁₂NSi* → CH₃* + C₃H₉NSi* nothing was followed to the gas. Its products lie where the path ended, which may be far above their lowest places. So the molecule may decompose nearly as fast as it crosses that top."]}}, "loss_by_H₂": {"equation": "C₄H₁₂NSi* + H₂ → C₄H₁₃NSi + H*", "reaction_energy_with_the_by_product_in_the_gas_eV": {"r²SCAN+rVV10": 2.09, "rev-vdW-DF2": 1.86, "optB88-vdW": 2.05, "spread": "0.23 eV (11%)"}, "vibrations": "calculated", "log10_rate_per_molecule_per_second": {"r²SCAN+rVV10": [-24.6, -19.1, -15.4], "rev-vdW-DF2": [-23.7, -18.4, -14.8], "optB88-vdW": [-23.7, -18.4, -14.8], "spread": [0.9, 0.7, 0.6]}, "notes_on_the_results": {"doubts": ["Bonds other than its own changed too, and the energies include that."]}}}, "SiO₂": {"form": "a layer of SiC₄H₁₂N from SiMe₂(NMe₂)₂, held by Si–O bonds, in place of some of the face's H (SiMe₂(NMe₂)₂ + H* → SiC₄H₁₂N* + C₂H₇N)", "molecules_in_the_cell": 3, "molecules_per_nm2": 2.1, "height_Å": 3.8, "bonds_to_the_face": {"Si–O": {"for_each_molecule": 1.0, "mean_Å": 1.68}}, "share_of_the_face_hidden_from_above": 0.74, "widest_opening_from_above_Å": 4.0, "widest_opening_with_one_missing_Å": 6.1, "face's_protons_left_in_the_cell": {"O–H": 3}, "energy_of_adding_the_first_eV": {"r²SCAN+rVV10": -1.47, "rev-vdW-DF2": -1.4, "optB88-vdW": -1.56, "HSE06-D3(BJ)": -1.49, "ωB97M-V": -1.41, "spread": "0.16 eV (11%)"}, "loss_by_heat": {"equation": "C₄H₁₂NOSi* + H* → C₄H₁₃NOSi", "doubts": ["Some of these results are doubtful; see the notes after them."], "reaction_energy_with_the_by_product_in_the_gas_eV": {"r²SCAN+rVV10": 2.52, "rev-vdW-DF2": 2.26, "optB88-vdW": 2.59, "HSE06-D3(BJ)": 2.54, "ωB97M-V": 2.56, "spread": "0.33 eV (13%)"}, "vibrations": "calculated", "log10_rate_per_molecule_per_second": {"r²SCAN+rVV10": [-11.2, -6.6, -3.4], "rev-vdW-DF2": [-9.2, -4.9, -2.0], "optB88-vdW": [-10.5, -5.7, -2.6], "HSE06-D3(BJ)": [-10.9, -6.3, -3.2], "ωB97M-V": [-10.9, -6.3, -3.2], "spread": [2.0, 1.7, 1.4]}, "notes_on_the_results": {"doubts": ["Another proposed path, which might be lower, came to nothing in DFT.", "A path with a saddle 0.22 eV lower was passed over, for its poorer product or its other stages.", "The layer is crowded, in that its weakest molecule gains 0.5 eV less than a lone one in r²SCAN+rVV10. Any one molecule's loss can relieve that, so a fast loss may only thin the layer."]}}, "loss_by_H₂": {"equation": "C₄H₁₂NSi* + H₂ → C₄H₁₃NSi + H*", "doubts": ["Some of these results are doubtful; see the notes after them."], "reaction_energy_with_the_by_product_in_the_gas_eV": {"r²SCAN+rVV10": 1.38, "rev-vdW-DF2": 1.21, "optB88-vdW": 1.52, "HSE06-D3(BJ)": 1.34, "ωB97M-V": 1.49, "spread": "0.31 eV (22%)"}, "vibrations": "calculated", "log10_rate_per_molecule_per_second": {"r²SCAN+rVV10": [-27.7, -21.8, -17.7], "rev-vdW-DF2": [-26.4, -20.7, -16.8], "optB88-vdW": [-27.9, -21.9, -17.8], "HSE06-D3(BJ)": [-27.3, -21.4, -17.4], "ωB97M-V": [-30.0, -23.6, -19.2], "spread": [3.6, 2.9, 2.4]}, "notes_on_the_results": {"doubts": ["The layer is crowded, in that its weakest molecule gains 0.5 eV less than a lone one in r²SCAN+rVV10. Any one molecule's loss can relieve that, so a fast loss may only thin the layer."]}}}}, "precursor_on_a_full_layer": {"TiN(100)": {"note": "These take the layer as given, though r²SCAN+rVV10 doesn't show it to stay at 350 °C.", "cell": "1.78 nm², with 214 atoms in the slab and its layer, 2×2 k-points and a cutoff of 540 eV", "not_searched": ["The clean face's reaction Ru(acac)₂(CO)₂ → Ru(acac)(CO)₂* + acac* wasn't searched here."], "whole_molecule": {"held_by": "bonding of its O to the face's Ti", "height_of_its_Ru_above_the_undisturbed_layer's_highest_heavy_atom_Å": 2.1, "bader_charge_of_the_bound_molecule_e": -0.23, "binding_energy_eV": {"r²SCAN+rVV10": -1.05, "rev-vdW-DF2": -0.83, "optB88-vdW": -1.21, "spread": "0.38 eV (36%)"}, "vibrations": "estimated", "desorption": {"log10_prefactor_per_second_at_250_C": 19.3, "log10_rate_constant_per_second": {"r²SCAN+rVV10": [7.1, 9.5, 11.0], "rev-vdW-DF2": [9.8, 11.6, 12.9], "optB88-vdW": [5.2, 7.9, 9.7], "spread": [4.6, 3.7, 3.2]}}}, "other_reactions": [{"equation": "Ru(acac)₂(CO)₂ → C₁₂H₁₃O₆Ru* + H*, by C–H scission, with the H going to the face's N", "r²SCAN+rVV10": {"reaction_energy_eV": 0.15}, "notes_on_the_results": {"doubts": ["At 250 °C its product mostly falls back."]}}]}, "SiO₂": {"doubts": ["Some of these results are doubtful; see the notes after them."], "whole_molecule": {"held_by": "no bond or hydrogen bond, going by distances", "shortest_distances_Å": {"its H to the face's O": 2.44}, "height_of_its_Ru_above_the_undisturbed_layer's_highest_heavy_atom_Å": 3.0, "bader_charge_of_the_bound_molecule_e": -0.01, "binding_energy_eV": {"r²SCAN+rVV10": -0.8, "rev-vdW-DF2": -0.74, "optB88-vdW": -1.1, "HSE06-D3(BJ)": -0.84, "ωB97M-V": -0.87, "spread": "0.36 eV (45%)"}, "vibrations": "estimated", "desorption": {"log10_prefactor_per_second_at_250_C": 18.7, "log10_rate_constant_per_second": {"r²SCAN+rVV10": [10.5, 12.1, 13.1], "rev-vdW-DF2": [11.2, 12.7, "at once"], "optB88-vdW": [6.9, 9.2, 10.7], "HSE06-D3(BJ)": [10.0, 11.7], "ωB97M-V": [9.7, 11.4, 12.6]}}}, "fastest_reaction_by_r²SCAN+rVV10_at_250_C": {"equation": "[C₄H₁₂NSi]* + Ru(acac)₂(CO)₂ → [C₄H₁₂NSi]Ru(acac)₂(CO)* + CO, where the inhibitor's group is in square brackets", "sort": "an attack at a lone pair of the inhibitor's N", "lengths_at_its_top_Å": {"Ru–C, parting": 2.57, "Ru–N, forming": 2.18}, "reaction_energy_with_the_by_product_in_the_gas_eV": {"r²SCAN+rVV10": 0.41, "rev-vdW-DF2": 0.5, "optB88-vdW": 0.22, "HSE06-D3(BJ)": 0.37, "ωB97M-V": -0.11, "spread": "0.61 eV (149%)"}, "desorption_barrier_of_the_by_product_eV": {"r²SCAN+rVV10": 0.19, "rev-vdW-DF2": 0.17, "optB88-vdW": 0.25, "HSE06-D3(BJ)": 0.19, "ωB97M-V": 0.2, "spread": "0.08 eV (42%)"}, "vibrations": "estimated", "log10_prefactor_per_second_at_250_C": 12.1}, "other_reactions": [{"equation": "Ru(acac)₂(CO)₂ → Ru(acac)₂(CO)* + CO", "r²SCAN+rVV10": {"reaction_energy_with_the_by_product_in_the_gas_eV": 1.32}}], "notes_on_the_results": {"doubts": ["D3's coefficients for Ru switch near these structures, by a step of about 0.12 eV for each such atom, so HSE06-D3(BJ)'s values are less sure."]}}}, "precursor_on_a_layer_with_one_molecule_missing": {"TiN(100)": {"note": "These take the layer as given, though r²SCAN+rVV10 doesn't show it to stay at 350 °C.", "cell": "1.78 nm², with 187 atoms in the slab and its layer, 2×2 k-points and a cutoff of 540 eV", "not_searched": ["No further reaction was searched, since in the learned potential the precursor reacts freely with the face itself."], "whole_molecule": {"held_by": "bonding of its O to the face's Ti and bonding of its C to the face's Ti", "shortest_distances_Å": {"its O to the face's Ti": 1.87}, "height_of_its_Ru_above_the_undisturbed_layer's_highest_heavy_atom_Å": -0.2, "bader_charge_of_the_bound_molecule_e": -2.3, "binding_energy_eV": {"r²SCAN+rVV10": -4.27, "rev-vdW-DF2": -3.48, "optB88-vdW": -4.0, "spread": "0.79 eV (19%)"}, "vibrations": "estimated", "desorption": {"log10_prefactor_per_second_at_250_C": 22.6, "log10_rate_constant_per_second": {"r²SCAN+rVV10": [-27.6, -18.0, -11.5], "rev-vdW-DF2": [-18.2, -10.4, -5.1], "optB88-vdW": [-24.4, -15.4, -9.3], "spread": [9.4, 7.6, 6.4]}}}, "fastest_reaction_by_r²SCAN+rVV10_at_250_C": {"equation": "Ru(acac)₂(CO)₂ → C₁₂H₁₃O₆Ru* + H*, by C–H scission, with the H going to the face's N", "doubts": ["Some of these results are doubtful; see the notes after them."], "sort": "scission of one of its C–H bonds at the face's N", "lengths_at_its_top_Å": {"C–H, parting": 1.51, "H–N, forming": 1.26}, "reaction_energy_eV": {"r²SCAN+rVV10": -3.33, "rev-vdW-DF2": -2.55, "optB88-vdW": -3.02, "spread": "0.78 eV (23%)"}, "vibrations": "estimated", "log10_prefactor_per_second_at_250_C": 12.2, "notes_on_the_results": {"doubts": ["By r²SCAN+rVV10 at 250 °C its product mostly falls back, so its rate rests on the assumed further step, and would be higher if that is quicker."]}}}, "SiO₂": {"doubts": ["Some of these results are doubtful; see the notes after them."], "whole_molecule": {"held_by": "hydrogen bonding of its O to the face's H", "shortest_distances_Å": {"its O to the face's H": 1.67}, "height_of_its_Ru_above_the_undisturbed_layer's_highest_heavy_atom_Å": 0.2, "bader_charge_of_the_bound_molecule_e": 0.02, "binding_energy_eV": {"r²SCAN+rVV10": -1.08, "rev-vdW-DF2": -0.95, "optB88-vdW": -1.54, "HSE06-D3(BJ)": -1.19, "ωB97M-V": -1.32, "spread": "0.59 eV (55%)"}, "vibrations": "estimated", "desorption": {"log10_prefactor_per_second_at_250_C": 18.7, "log10_rate_constant_per_second": {"r²SCAN+rVV10": [7.2, 9.4, 10.9], "rev-vdW-DF2": [8.7, 10.6, 11.9], "optB88-vdW": [1.7, 5.0, 7.2], "HSE06-D3(BJ)": [5.9, 8.4, 10.0], "ωB97M-V": [4.3, 7.1, 8.9], "spread": [7.0, 5.6, 4.7]}}}, "fastest_reaction_by_r²SCAN+rVV10_at_250_C": {"equation": "O–H* + Ru(acac)₂(CO)₂ → O–Ru(acac)(CO)₂* + Hacac", "sort": "exchange of its acac with the face's O–H", "lengths_at_its_top_Å": {"O–H, parting": 1.03, "H–O, forming": 1.45, "Ru–O, forming": 2.59}, "reaction_energy_with_the_by_product_in_the_gas_eV": {"r²SCAN+rVV10": 0.93, "rev-vdW-DF2": 1.02, "optB88-vdW": 0.72, "HSE06-D3(BJ)": 0.84, "ωB97M-V": 0.73, "spread": "0.30 eV (32%)"}, "desorption_barrier_of_the_by_product_eV": {"r²SCAN+rVV10": 0.94, "rev-vdW-DF2": 0.8, "optB88-vdW": 1.12, "HSE06-D3(BJ)": 0.82, "ωB97M-V": 0.95, "spread": "0.32 eV (34%)"}, "vibrations": "calculated and estimated", "log10_prefactor_per_second_at_250_C": 11.7, "notes_on_the_results": {"doubts": ["The search met a form of the layer that lies 0.30 eV below the one that it was given, and its energies count from that."]}}, "other_reactions": [{"equation": "Ru(acac)₂(CO)₂ → Ru(acac)₂(CO)* + CO", "doubts": ["Some of these results are doubtful; see the notes after them."], "r²SCAN+rVV10": {"reaction_energy_with_the_by_product_in_the_gas_eV": 0.92}, "notes_on_the_results": {"doubts": ["Its saddle wasn't followed down to the reactants and the products.", "The search met a form of the layer that lies 0.30 eV below the one that it was given, and its energies count from that."]}}, {"equation": "[C₄H₁₂NSi]* + Ru(acac)₂(CO)₂ → [C₄H₁₂NSi]Ru(acac)₂(CO)* + CO, where the inhibitor's group is in square brackets", "doubts": ["Its by-product was started where a simple model of dispersion holds it well, so it may bind more strongly elsewhere on the surface."], "r²SCAN+rVV10": {"reaction_energy_with_the_by_product_in_the_gas_eV": 0.42}, "notes_on_the_results": {"doubts": ["The search met a form of the layer that lies 0.30 eV below the one that it was given, and its energies count from that."]}}], "notes_on_the_results": {"doubts": ["The search met a form of the layer that lies 0.30 eV below the one that it was given, and its energies count from that.", "D3's coefficients for Ru switch near these structures, by a step of about 0.11 eV for each such atom, so HSE06-D3(BJ)'s values are less sure."]}}}, "comparison": {"about": "These are calculated steps on ideal slabs, and no forecast of whether or where a film grows, even where the methods agree. A rule that we built on such steps called 22 of 50 published cases of selective deposition rightly (44%), where always saying “no selectivity” gets 25. What follows comes from the same states as the rates above. The precursor's uptake is how often an empty site gains it for at least a second. Where the bound molecule stays that long, every collision is assumed to count, less any that a calculated saddle before that state turns back. Otherwise it's the collisions times the chance of its likeliest reaction that leaves its central atom there. It has a range where a product can fall back or carry that atom off, or where the whole molecule, if it ignored its neighbours, would fill most sites but leaves within a second, as the further step that uses that state up takes a second or no time. Where r²SCAN+rVV10 has a by-product leave within that second, its calculated exit is the further step, and gives no range. By our own criterion the inhibitor stays where a lone molecule takes the layer's form within 100 s at 100 Pa, and then can't return to the gas within a second. A form that loses an H to a metal, or an acidic one to a bare metallic nitride's N or a metal's adsorbed O (whose hop to the metal is assumed), stays instead unless it's over 0.2 eV uphill in free energy, with that H adsorbed or gone as H₂ at 0.1 Pa, and always where we lack the H's energy. The layer is then taken to be complete, unless heat removes one of its molecules, or takes one over the top of a scission on a metal (other than a β hydrogen's), within a second, which may only thin it, and the precursor then has no rate. Nor has it where a form that wouldn't last crosses such a top, or loses one of two fragments other than H, sooner than it returns to the gas. Otherwise, where no form stays the surface is taken to be clean, though a few molecules may still break there, and where only another form does, whose layer wasn't calculated, the precursor has no rate. A layer is full by our own cut-off on what a further molecule gains, and a missing molecule's site is as it was before the inhibitor came. Further bonds, cross-links and reactions of a molecule's leftover ligands are left out, and only a few sorts of loss were searched. A form that has given off a by-product is assumed not to return, though on a hydroxylated oxide it might, by taking a neighbouring OH's proton.", "the_inhibitor's_fate": {"TiN(100)": {"note": "These leave out a possible way of decomposing, which wasn't searched.", "r²SCAN+rVV10": ["stays", "stays", "doesn't stay"], "rev-vdW-DF2": ["reacts too slowly to stay", "doesn't stay", "doesn't stay"], "optB88-vdW": ["stays", "stays", "doesn't stay"]}, "SiO₂": {"r²SCAN+rVV10": ["stays", "stays", "stays"], "rev-vdW-DF2": ["stays", "stays", "stays"], "optB88-vdW": ["stays", "stays", "stays"], "HSE06-D3(BJ)": ["stays", "stays", "stays"], "ωB97M-V": ["stays", "stays", "stays"]}}, "log10_of_the_precursor's_uptake_on_TiN(100)_over_that_on_SiO₂": {"without the inhibitor": {"r²SCAN+rVV10": [5.9, 6.3, 6.6], "rev-vdW-DF2": [6.8, 7.0, 7.2], "optB88-vdW": ["0.0 to 3.0", 3.4, 4.1], "spread": [6.8, 3.6, 3.1]}}, "at_250_C": {"the inhibitor": "By r²SCAN+rVV10, on TiN(100) the inhibitor stays, and on SiO₂ it stays. On TiN(100) the layer may decompose far sooner than calculated, by a scission that wasn't searched. On TiN(100) each of its molecules keeps a reactive group on its Si, whose further reactions are left out. On SiO₂ one more molecule would still lower the free energy, by up to 0.5 eV, so a real layer may be denser, and may block better. On SiO₂ each of its molecules keeps a reactive group on its Si, whose further reactions are left out. By rev-vdW-DF2, on TiN(100) it doesn't stay.", "without the inhibitor": "By r²SCAN+rVV10, on TiN(100) the precursor binds by 3.7 eV and stays, and is assumed to be taken up at every collision, which is an upper limit, as any barrier on its way in is left out. On TiN(100) its bound state already has a bond far longer than in the gas, and so is partly reacted. On SiO₂ the precursor is taken up by reacting (O–H* + Ru(acac)₂(CO)₂ → O–Ru(acac)(CO)₂* + Hacac), at very roughly 10^-2 s⁻¹. On SiO₂ the top is approximate, so the rate is rough. On SiO₂ part of that reaction's way has no calculated top, so the rate may be too high. Its calculated uptake is at least tenfold faster on TiN(100) by all 3 methods. It's over 1 s⁻¹ on both by optB88-vdW."}}}